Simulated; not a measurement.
{"formula": "CaNi2Al3", "space_group": "P6/mmm", "property": "optical response and colour of a metal", "method": {"name": "r²SCAN", "program": "dft", "known_error": "In our tests on 21 metals, its reflectance near 633 nm missed the measured one by 4 percentage points in the median, but by 19 to 28 in copper, TiN and AuAl₂, and in an earlier test by 38 in VN."}, "notes": ["The spectrum is that of independent particles, without local fields or spin–orbit coupling. The free electrons' damping isn't calculated, but taken as 0.1 eV. The transitions between bands are smeared by 0.1 eV, and their lifetimes, which would smooth peaks and dips, are left out.", "A reflectance is a flat surface's at normal incidence, and the colour is that of its mirror reflection in daylight. They and ε are means over polarisations. The film is free-standing and has that mean ε, and the sunlight is AM1.5G. The sphere is far smaller than the wavelength, and a value for a range is a mean over photon energy.", "The lowest plasmon is taken as the first energy at which ε₁ rises through zero with an ε₂ under 2, or under 5 if that zero is sharp. The strongest peak of energy loss can lie far higher. Over 8 eV ε₁ often grazes zero, so the plasmon can be many eV wide, and another zero could have counted. Its energy hasn't been tested against measurement."], "structure": {"cell": {"a": 9.051, "c": 4.047}, "sites": [["Ca", "1a", 0, 0, 0], ["Ca", "2d", "1/3", "2/3", 0.5], ["Ni", "6l", 0.1792, 0.3584, 0], ["Al", "3f", 0.5, 0, 0], ["Al", "6k", 0.2979, 0, 0.5]], "relaxed_in": "r²SCAN", "starting_structure": "a guess, made by putting other elements into another crystal's structure, and relaxing or resizing it with learned potentials"}, "values": {"unscreened_plasma_energy_of_free_electrons_eV": 4.05, "least_unscreened_plasma_energy_over_polarisations_eV": 3.28, "polarisation_of_plasmon_and_onset": "along c", "lowest_plasmon_eV": 14.83, "interband_onset_eV": null, "reflectance_percent": {"450 nm": 46, "550 nm": 48, "633 nm": 59, "650 nm": 62}, "permittivity_at_633_nm": {"ε1": -6.2, "ε2": 9.5}, "interband_ε2": {"0.5 eV": 119, "0.75 eV": 66, "1 eV": 37, "1.25 eV": 23, "1.5 eV": 15, "2 eV": 9.3, "3 eV": 10, "5 eV": 6.6}, "plasmonic_quality_−ε1/ε2_at_633_nm": 0.65, "colour_CIELAB": {"L*": 76, "a*": 5, "b*": 4, "C*": 6}, "sunlight_absorbed_by_an_opaque_piece_percent": 35, "daylight_through_a_10_nm_film_percent": 39, "width_of_hyperbolic_range_eV": 0.0, "absorption_of_a_small_sphere_in_water_um2_per_um3": {"400 to 700 nm": 24, "700 to 1350 nm": 4.8}, "mean_interband_ε2_from_800_to_2500_nm": 46}, "ground_state": {"method": "r²SCAN", "program": "dft", "energy_above_hull_meV_per_atom": 23, "magnetic_order": "none"}, "notes_on_the_results": {"notes": ["The free electrons' plasma energy is 4.05 eV (3.3 across c and 5.2 along c). The plasmon is given for light polarised along c, where the crystal conducts best. With the transitions between bands, the lowest plasmon lies at 14.83 eV, where that polarisation's ε₁ rises through zero and ε₂, with the free electrons' part, is 0.47.", "For light polarised along c, the ε₂ of the transitions between bands is already over 1 at 0.3 eV, the lowest energy that is looked at, so no onset is given. A clear window, in which it stays under 1 just above the plasmon, is looked for only where the plasmon lies under 5 eV.", "At 633 nm, depending on the polarisation, it reflects 61% across c and 54% along c, a contrast of 7 points.", "The absorption of a small sphere of it in water has no strong, clear peak between 0.5 and 5 eV, but rises to 79 μm² per μm³ by 5 eV. The sphere's plasmon needs ε₁ near −3.5 and a small ε₂."]}, "run_times": {"this_property": ["r²SCAN single point with independent-particle optics (18 atoms, 275 k-points, 216 bands, k·p interpolation between the k-points): 5.1 min on 4 vCPUs (Intel Xeon)."]}}